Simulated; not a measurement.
{"material": "amorphous Al₀.₈Y₀.₂O₁.₂₉N₀.₁₄ on 4H-SiC", "family": "amorphous insulators on GaN and silicon carbide", "design": {"channel": "4H-SiC", "host": "Al", "guest": "Y", "share": 0.2, "nitrogen": 0.1}, "what": "one periodic stack of amorphous Al₀.₈Y₀.₂O₁.₂₉N₀.₁₄ and 4H-SiC(0001), with two interfaces", "formula": "Al36Y9C120H24N7O69Si120", "method": "Quenched from the melt with the learned potential PET-MAD, and partly relaxed in r²SCAN with the channel's inner planes held. The barriers use this stack's line-up, HSE06 edges for the channel, and dielectric-dependent PBE0 edges for the vibrating glass. The channel is two mirrored halves, whose backs are capped with hydrogen and face each other across a gap.", "check_against_measurements": {"summary": "Barriers for holes were compared with 18 photoemission values from three groups, mostly of simple oxides on GaN. A change of insulator within one group's values was 0.63 eV off, against 1.03 eV for predicting no change, but among the metal oxides alone it was hardly better than predicting no change. Barriers for electrons failed the same check (1.6 eV off, no better than no change), and oxynitrides, the interface's own dipole and the other properties are unchecked.", "properties": {"barrier for holes": {"bar": "missed, with an error in a change of 0.63 eV, where 0.5 was allowed and predicting no change gives 1.03", "least_change_taken_as_resolved": "0.65 eV"}}, "failed": {"barrier for electrons": "an error in a change of 1.63 eV, against a bar of 0.50 and 1.60 for predicting no change"}}, "known_limit": "Against 12 measured cases on GaN and SiC, ten of this method's conduction edges were within about 0.8 eV, as often high as low. MgO's was about 3 eV too low, and that of an oxide of Al and Ti 1.5 eV too high. So a change in the barrier for electrons between insulators was no better than predicting none.", "caveats": ["By our own rule, a cell is partly crystallised if its cations' strongest Bragg peak is over half a perfect crystal's. Glassy ones have 0.15 to 0.4 of it, and some lie between.", "The hybrid's gaps of these glasses can miss those of real films by about 2 eV either way. Silica's is 9.9 eV against a measured 8.9 (Afanas'ev and Stesmans, 2000), and MgO's barriers on GaN are 2.3 eV for holes and 0.1 for electrons, against a measured 1.2 and 2.8 (Supardan and colleagues, 2019)."], "against_photoemission": "This very pair wasn't compared. In the check's Al₂O₃ on 4H-SiC, the insulator's conduction edge over the channel's valence edge is 0.82 eV below one group's measured value, and the barrier for holes is 0.71 eV above one group's measured value. Nitrogen moves the valence edge, and this design may miss by another amount.", "quench_ps": 13.8, "partly_crystallised": false, "strongest_bragg_peak_of_the_cations": 0.19, "barriers_ev": {"electrons": 0.86, "holes": 2.097}, "r2scan_gap_at_one_k_point_ev": 2.931, "largest_force_left_ev_angstrom": 0.129, "structure_from_learned_potential": {"lattice_angstrom": [[9.228, 5.328, 0.0], [-9.228, 5.328, 0.0], [0.0, 0.0, 45.423]], "sites_fractional": [["Si", 0.0054, 0.507, 0.6026], ["Si", 0.1678, 0.8395, 0.6024], ["Si", 0.0013, 0.0041, 0.602], ["Si", 0.1727, 0.3392, 0.6051], ["Si", 0.3393, 0.6768, 0.6032], ["Si", 0.3356, 0.1727, 0.6028], ["Si", 0.5004, 0.5041, 0.6035], ["Si", 0.668, 0.8366, 0.6036], ["Si", 0.5043, 0.0052, 0.6038], ["Si", 0.6674, 0.3408, 0.6037], ["Si", 0.8306, 0.669, 0.6041], ["Si", 0.8368, 0.1757, 0.6044], ["C", 0.1708, 0.6729, 0.5894], ["C", 0.3358, 0.0051, 0.5893], ["C", 0.1684, 0.1721, 0.5896], ["C", 0.3349, 0.5062, 0.5906], ["C", 0.5034, 0.8385, 0.5889], ["C", 0.5014, 0.3384, 0.5893], ["C", 0.6657, 0.6692, 0.5894], ["C", 0.8347, 0.0062, 0.5903], ["C", 0.6699, 0.174, 0.5904], ["C", 0.8362, 0.5038, 0.5897], ["C", 0.9996, 0.8359, 0.5892], ["C", 0.0054, 0.339, 0.5904], ["Si", 0.1675, 0.6678, 0.5477], ["Si", 0.3338, 0.0008, 0.5479], ["Si", 0.1669, 0.1677, 0.5479], ["Si", 0.3335, 0.5011, 0.5483], ["Si", 0.5003, 0.8339, 0.5478], ["Si", 0.5005, 0.3341, 0.5478], ["Si", 0.6663, 0.6669, 0.548], ["Si", 0.8332, 0.001, 0.5482], ["Si", 0.6673, 0.1681, 0.5483], ["Si", 0.8336, 0.5004, 0.5481], ["Si", 0.9997, 0.8334, 0.5478], ["Si", 0.001, 0.334, 0.5483], ["C", 0.1667, 0.5, 0.5341], ["C", 0.3333, 0.8333, 0.5341], ["C", 0.1667, 1.0, 0.5341], ["C", 0.3333, 0.3333, 0.5341], ["C", 0.5, 0.6667, 0.5341], ["C", 0.5, 0.1667, 0.5341], ["C", 0.6667, 0.5, 0.5341], ["C", 0.8333, 0.8333, 0.5341], ["C", 0.6667, 1.0, 0.5341], ["C", 0.8333, 0.3333, 0.5341], ["C", 0.0, 0.6667, 0.5341], ["C", 0.0, 0.1667, 0.5341], ["Si", 0.1667, 0.5, 0.4925], ["Si", 0.3333, 0.8333, 0.4925], ["Si", 0.1667, 1.0, 0.4925], ["Si", 0.3333, 0.3333, 0.4925], ["Si", 0.5, 0.6667, 0.4925], ["Si", 0.5, 0.1667, 0.4925], ["Si", 0.6667, 0.5, 0.4925], ["Si", 0.8333, 0.8333, 0.4925], ["Si", 0.6667, 1.0, 0.4925], ["Si", 0.8333, 0.3333, 0.4925], ["Si", 0.0, 0.6667, 0.4925], ["Si", 0.0, 0.1667, 0.4925], ["C", 0.1667, 0.6667, 0.4786], ["C", 0.3333, 0.0, 0.4786], ["C", 0.1667, 0.1667, 0.4786], ["C", 0.3333, 0.5, 0.4786], ["C", 0.5, 0.8333, 0.4786], ["C", 0.5, 0.3333, 0.4786], ["C", 0.6667, 0.6667, 0.4786], ["C", 0.8333, 0.0, 0.4786], ["C", 0.6667, 0.1667, 0.4786], ["C", 0.8333, 0.5, 0.4786], ["C", 0.0, 0.8333, 0.4786], ["C", 0.0, 0.3333, 0.4786], ["Si", 0.1667, 0.6667, 0.437], ["Si", 0.3333, 0.0, 0.437], ["Si", 0.1667, 0.1667, 0.437], ["Si", 0.3333, 0.5, 0.437], ["Si", 0.5, 0.8333, 0.437], ["Si", 0.5, 0.3333, 0.437], ["Si", 0.6667, 0.6667, 0.437], ["Si", 0.8333, 0.0, 0.437], ["Si", 0.6667, 0.1667, 0.437], ["Si", 0.8333, 0.5, 0.437], ["Si", 0.0, 0.8333, 0.437], ["Si", 0.0, 0.3333, 0.437], ["C", 1.0, 0.5, 0.4233], ["C", 0.1667, 0.8333, 0.4233], ["C", 0.0, 0.0, 0.4233], ["C", 0.1667, 0.3333, 0.4233], ["C", 0.3333, 0.6667, 0.4233], ["C", 0.3333, 0.1667, 0.4233], ["C", 0.5, 0.5, 0.4233], ["C", 0.6667, 0.8333, 0.4233], ["C", 0.5, 1.0, 0.4233], ["C", 0.6667, 0.3333, 0.4233], ["C", 0.8333, 0.6667, 0.4233], ["C", 0.8333, 0.1667, 0.4233], ["Si", 1.0, 0.5, 0.3816], ["Si", 0.1667, 0.8333, 0.3816], ["Si", 0.0, 0.0, 0.3816], ["Si", 0.1667, 0.3333, 0.3816], ["Si", 0.3333, 0.6667, 0.3816], ["Si", 0.3333, 0.1667, 0.3816], ["Si", 0.5, 0.5, 0.3816], ["Si", 0.6667, 0.8333, 0.3816], ["Si", 0.5, 1.0, 0.3816], ["Si", 0.6667, 0.3333, 0.3816], ["Si", 0.8333, 0.6667, 0.3816], ["Si", 0.8333, 0.1667, 0.3816], ["C", 0.1667, 0.6667, 0.3677], ["C", 0.3333, 0.0, 0.3677], ["C", 0.1667, 0.1667, 0.3677], ["C", 0.3333, 0.5, 0.3677], ["C", 0.5, 0.8333, 0.3677], ["C", 0.5, 0.3333, 0.3677], ["C", 0.6667, 0.6667, 0.3677], ["C", 0.8333, 0.0, 0.3677], ["C", 0.6667, 0.1667, 0.3677], ["C", 0.8333, 0.5, 0.3677], ["C", 0.0, 0.8333, 0.3677], ["C", 0.0, 0.3333, 0.3677], ["H", 0.1667, 0.6667, 0.3441], ["H", 0.3333, 0.0, 0.3441], ["H", 0.1667, 0.1667, 0.3441], ["H", 0.3333, 0.5, 0.3441], ["H", 0.5, 0.8333, 0.3441], ["H", 0.5, 0.3333, 0.3441], ["H", 0.6667, 0.6667, 0.3441], ["H", 0.8333, 0.0, 0.3441], ["H", 0.6667, 0.1667, 0.3441], ["H", 0.8333, 0.5, 0.3441], ["H", 0.0, 0.8333, 0.3441], ["H", 0.0, 0.3333, 0.3441], ["Si", 0.9991, 0.4957, 0.9988], ["Si", 0.1682, 0.8346, 0.9999], ["Si", 0.9997, 0.0027, 0.0018], ["Si", 0.1667, 0.3331, 0.9989], ["Si", 0.3319, 0.6729, 0.998], ["Si", 0.334, 0.1671, 0.9996], ["Si", 0.5024, 0.5014, 0.0005], ["Si", 0.6688, 0.8313, 0.001], ["Si", 0.5103, 0.0009, 0.9999], ["Si", 0.6643, 0.3304, 0.9994], ["Si", 0.8378, 0.6699, 0.0004], ["Si", 0.8352, 0.1665, 0.0005], ["C", 0.1644, 0.6663, 0.0131], ["C", 0.3388, 0.0008, 0.0122], ["C", 0.1694, 0.1683, 0.0138], ["C", 0.3346, 0.5038, 0.0117], ["C", 0.5017, 0.8322, 0.014], ["C", 0.4987, 0.3331, 0.0139], ["C", 0.6696, 0.6661, 0.014], ["C", 0.832, 0.9996, 0.0147], ["C", 0.6696, 0.1681, 0.014], ["C", 0.8329, 0.4999, 0.0124], ["C", 0.0024, 0.8346, 0.0144], ["C", 0.001, 0.332, 0.0143], ["Si", 0.1661, 0.6663, 0.0549], ["Si", 0.3345, 0.0001, 0.055], ["Si", 0.1675, 0.1675, 0.0554], ["Si", 0.3332, 0.5009, 0.0546], ["Si", 0.5, 0.833, 0.0554], ["Si", 0.4995, 0.3331, 0.0554], ["Si", 0.6672, 0.6665, 0.0557], ["Si", 0.8329, 0.0002, 0.0559], ["Si", 0.6672, 0.1669, 0.0555], ["Si", 0.8334, 0.5, 0.0549], ["Si", 0.0003, 0.833, 0.0558], ["Si", 0.0002, 0.333, 0.0554], ["C", 0.1667, 0.5, 0.0692], ["C", 0.3333, 0.8333, 0.0692], ["C", 0.1667, 1.0, 0.0692], ["C", 0.3333, 0.3333, 0.0692], ["C", 0.5, 0.6667, 0.0692], ["C", 0.5, 0.1667, 0.0692], ["C", 0.6667, 0.5, 0.0692], ["C", 0.8333, 0.8333, 0.0692], ["C", 0.6667, 1.0, 0.0692], ["C", 0.8333, 0.3333, 0.0692], ["C", 0.0, 0.6667, 0.0692], ["C", 0.0, 0.1667, 0.0692], ["Si", 0.1667, 0.5, 0.1109], ["Si", 0.3333, 0.8333, 0.1109], ["Si", 0.1667, 1.0, 0.1109], ["Si", 0.3333, 0.3333, 0.1109], ["Si", 0.5, 0.6667, 0.1109], ["Si", 0.5, 0.1667, 0.1109], ["Si", 0.6667, 0.5, 0.1109], ["Si", 0.8333, 0.8333, 0.1109], ["Si", 0.6667, 1.0, 0.1109], ["Si", 0.8333, 0.3333, 0.1109], ["Si", 0.0, 0.6667, 0.1109], ["Si", 0.0, 0.1667, 0.1109], ["C", 0.1667, 0.6667, 0.1247], ["C", 0.3333, 0.0, 0.1247], ["C", 0.1667, 0.1667, 0.1247], ["C", 0.3333, 0.5, 0.1247], ["C", 0.5, 0.8333, 0.1247], ["C", 0.5, 0.3333, 0.1247], ["C", 0.6667, 0.6667, 0.1247], ["C", 0.8333, 0.0, 0.1247], ["C", 0.6667, 0.1667, 0.1247], ["C", 0.8333, 0.5, 0.1247], ["C", 0.0, 0.8333, 0.1247], ["C", 0.0, 0.3333, 0.1247], ["Si", 0.1667, 0.6667, 0.1663], ["Si", 0.3333, 0.0, 0.1663], ["Si", 0.1667, 0.1667, 0.1663], ["Si", 0.3333, 0.5, 0.1663], ["Si", 0.5, 0.8333, 0.1663], ["Si", 0.5, 0.3333, 0.1663], ["Si", 0.6667, 0.6667, 0.1663], ["Si", 0.8333, 0.0, 0.1663], ["Si", 0.6667, 0.1667, 0.1663], ["Si", 0.8333, 0.5, 0.1663], ["Si", 0.0, 0.8333, 0.1663], ["Si", 0.0, 0.3333, 0.1663], ["C", 1.0, 0.5, 0.18], ["C", 0.1667, 0.8333, 0.18], ["C", 0.0, 0.0, 0.18], ["C", 0.1667, 0.3333, 0.18], ["C", 0.3333, 0.6667, 0.18], ["C", 0.3333, 0.1667, 0.18], ["C", 0.5, 0.5, 0.18], ["C", 0.6667, 0.8333, 0.18], ["C", 0.5, 1.0, 0.18], ["C", 0.6667, 0.3333, 0.18], ["C", 0.8333, 0.6667, 0.18], ["C", 0.8333, 0.1667, 0.18], ["Si", 1.0, 0.5, 0.2217], ["Si", 0.1667, 0.8333, 0.2217], ["Si", 0.0, 0.0, 0.2217], ["Si", 0.1667, 0.3333, 0.2217], ["Si", 0.3333, 0.6667, 0.2217], ["Si", 0.3333, 0.1667, 0.2217], ["Si", 0.5, 0.5, 0.2217], ["Si", 0.6667, 0.8333, 0.2217], ["Si", 0.5, 1.0, 0.2217], ["Si", 0.6667, 0.3333, 0.2217], ["Si", 0.8333, 0.6667, 0.2217], ["Si", 0.8333, 0.1667, 0.2217], ["C", 0.1667, 0.6667, 0.2356], ["C", 0.3333, 0.0, 0.2356], ["C", 0.1667, 0.1667, 0.2356], ["C", 0.3333, 0.5, 0.2356], ["C", 0.5, 0.8333, 0.2356], ["C", 0.5, 0.3333, 0.2356], ["C", 0.6667, 0.6667, 0.2356], ["C", 0.8333, 0.0, 0.2356], ["C", 0.6667, 0.1667, 0.2356], ["C", 0.8333, 0.5, 0.2356], ["C", 0.0, 0.8333, 0.2356], ["C", 0.0, 0.3333, 0.2356], ["H", 0.1667, 0.6667, 0.2592], ["H", 0.3333, 0.0, 0.2592], ["H", 0.1667, 0.1667, 0.2592], ["H", 0.3333, 0.5, 0.2592], ["H", 0.5, 0.8333, 0.2592], ["H", 0.5, 0.3333, 0.2592], ["H", 0.6667, 0.6667, 0.2592], ["H", 0.8333, 0.0, 0.2592], ["H", 0.6667, 0.1667, 0.2592], ["H", 0.8333, 0.5, 0.2592], ["H", 0.0, 0.8333, 0.2592], ["H", 0.0, 0.3333, 0.2592], ["N", 0.1649, 0.842, 0.6415], ["Al", 0.6602, 0.5144, 0.6609], ["O", 0.3425, 0.1782, 0.9626], ["O", 0.4433, 0.539, 0.8911], ["O", 0.1537, 0.8419, 0.8354], ["O", 0.1805, 0.091, 0.7603], ["O", 0.0861, 0.9604, 0.9164], ["O", 0.4743, 0.636, 0.8064], ["O", 0.7967, 0.5325, 0.6909], ["O", 0.3881, 0.1605, 0.8074], ["O", 0.7072, 0.2628, 0.713], ["O", 0.8005, 0.0351, 0.9129], ["O", 0.9652, 0.0783, 0.7975], ["Al", 0.4903, 0.131, 0.8938], ["Y", 0.2188, 0.3479, 0.8907], ["Al", 0.5459, 0.2625, 0.8315], ["O", 0.498, 0.6409, 0.7465], ["O", 0.6552, 0.8375, 0.6392], ["Al", 0.3584, 0.2145, 0.7721], ["O", 0.6324, 0.9588, 0.7499], ["O", 0.1519, 0.3273, 0.9632], ["Al", 0.271, 0.0765, 0.9279], ["O", 0.6024, 0.8095, 0.8585], ["O", 0.6713, 0.3635, 0.6402], ["Al", 0.0019, 0.8769, 0.8299], ["Al", 0.5361, 0.4348, 0.8881], ["Al", 0.3444, 0.0166, 0.6523], ["Y", 0.5, 0.0233, 0.7215], ["Y", 0.6292, 0.0218, 0.8422], ["O", 0.7161, 0.7522, 0.9103], ["O", 0.573, 0.4048, 0.8529], ["Al", 0.6813, 0.6441, 0.9415], ["Al", 0.0171, 0.1781, 0.8324], ["O", 0.3661, 0.9827, 0.9179], ["Al", 0.7945, 0.0283, 0.7755], ["O", 0.4589, 0.2098, 0.7409], ["O", 0.2985, 0.8617, 0.7441], ["Al", 0.7109, 0.8975, 0.7204], ["O", 0.0009, 0.3499, 0.7009], ["Al", 0.5227, 0.8568, 0.6575], ["N", 0.8226, 0.6715, 0.6412], ["Al", 0.6625, 0.7509, 0.8237], ["O", 0.834, 0.1592, 0.9638], ["Al", 0.0003, 0.3275, 0.9467], ["O", 0.9949, 0.9956, 0.9665], ["O", 0.6935, 0.2493, 0.8173], ["Y", 0.4353, 0.7902, 0.7785], ["Al", 0.8576, 0.6991, 0.7097], ["O", 0.1626, 0.8495, 0.9633], ["Al", 0.3277, 0.9893, 0.8268], ["O", 0.7069, 0.7333, 0.7071], ["Al", 0.5412, 0.5567, 0.7754], ["Y", 0.8404, 0.3729, 0.6695], ["O", 0.8269, 0.7887, 0.845], ["Al", 0.0833, 0.7016, 0.8049], ["O", 0.5172, 0.8402, 0.9175], ["O", 0.3403, 0.6969, 0.6408], ["O", 0.2154, 0.655, 0.8008], ["O", 0.3466, 0.0158, 0.69], ["Al", 0.9867, 0.8309, 0.6536], ["O", 0.641, 0.3144, 0.9642], ["O", 0.9139, 0.5303, 0.7936], ["O", 0.3812, 0.3851, 0.779], ["Al", 0.8514, 0.2319, 0.7258], ["Al", 0.5545, 0.7319, 0.8935], ["O", 0.0643, 0.0432, 0.8485], ["Al", 0.3447, 0.3722, 0.6698], ["O", 0.1555, 0.653, 0.6936], ["O", 0.5252, 0.5046, 0.9638], ["O", 0.6841, 0.9162, 0.8048], ["N", 0.4981, 0.9998, 0.6411], ["O", 0.1708, 0.5561, 0.7442], ["Al", 0.0077, 0.9714, 0.7739], ["O", 0.852, 0.1998, 0.6406], ["O", 0.8668, 0.121, 0.8581], ["Al", 0.1746, 0.6829, 0.6555], ["O", 0.449, 0.095, 0.8558], ["Al", 0.6868, 0.9753, 0.9433], ["O", 0.7049, 0.6489, 0.7954], ["N", 0.4097, 0.2482, 0.9076], ["O", 0.6748, 0.8246, 0.9646], ["O", 0.669, 0.1713, 0.8891], ["Al", 0.5181, 0.3428, 0.944], ["Al", 0.0122, 0.8607, 0.9495], ["Y", 0.8912, 0.9352, 0.8844], ["O", 0.8595, 0.9359, 0.7503], ["O", 0.3341, 0.5176, 0.6926], ["O", 0.0002, 0.3284, 0.8142], ["Al", 0.8405, 0.6316, 0.7744], ["O", 0.0001, 0.9943, 0.6387], ["Al", 0.8453, 0.1948, 0.8927], ["O", 0.8315, 0.078, 0.7061], ["Y", 0.2372, 0.4607, 0.8052], ["O", 0.5349, 0.9913, 0.9634], ["O", 0.8436, 0.2227, 0.7649], ["Y", 0.1969, 0.0457, 0.7144], ["Al", 0.391, 0.8552, 0.9401], ["O", 0.1874, 0.3367, 0.6414], ["O", 0.6801, 0.5077, 0.7505], ["O", 0.3268, 0.7023, 0.9629], ["Al", 0.6087, 0.3705, 0.7219], ["O", 0.8475, 0.6957, 0.9623], ["N", 0.019, 0.328, 0.9071], ["Al", 0.1774, 0.5039, 0.7083], ["O", 0.9677, 0.6886, 0.7386], ["O", 0.9916, 0.4722, 0.9637], ["Al", 0.513, 0.5869, 0.7105], ["O", 0.4955, 0.4919, 0.64], ["Y", 0.9956, 0.155, 0.6699], ["Al", 0.8612, 0.3409, 0.7977], ["O", 0.6473, 0.4879, 0.9197], ["O", 0.2024, 0.2164, 0.6901], ["O", 0.5494, 0.8643, 0.6957], ["N", 0.5212, 0.4296, 0.693], ["O", 0.1948, 0.3275, 0.8447], ["O", 0.338, 0.1692, 0.6389], ["N", 0.9979, 0.812, 0.7912], ["Al", 0.1428, 0.7002, 0.7332], ["O", 0.4409, 0.9345, 0.812], ["O", 0.0263, 0.5228, 0.6395], ["O", 0.9967, 0.8625, 0.692]]}, "structure_after_r2scan": {"lattice_angstrom": [[9.228, 5.328, 0.0], [-9.228, 5.328, 0.0], [0.0, 0.0, 45.423]], "sites_fractional": [["Si", 0.0028, 0.5035, 0.6025], ["Si", 0.1657, 0.8363, 0.6026], ["Si", 0.9995, 0.0008, 0.6021], ["Si", 0.1705, 0.3354, 0.6052], ["Si", 0.3367, 0.6728, 0.6032], ["Si", 0.3342, 0.1698, 0.6029], ["Si", 0.4985, 0.5008, 0.6036], ["Si", 0.6658, 0.8337, 0.6036], ["Si", 0.5026, 0.0018, 0.604], ["Si", 0.6657, 0.3377, 0.6035], ["Si", 0.8278, 0.6656, 0.6041], ["Si", 0.8352, 0.1726, 0.6043], ["C", 0.1687, 0.6701, 0.5895], ["C", 0.3342, 0.0024, 0.5894], ["C", 0.1669, 0.1689, 0.5897], ["C", 0.3333, 0.5033, 0.5907], ["C", 0.5013, 0.8355, 0.5889], ["C", 0.4997, 0.3357, 0.5893], ["C", 0.6639, 0.6666, 0.5894], ["C", 0.8333, 0.0034, 0.5903], ["C", 0.6681, 0.1709, 0.5904], ["C", 0.8345, 0.5014, 0.5897], ["C", 0.9979, 0.8333, 0.5892], ["C", 0.0038, 0.3364, 0.5904], ["Si", 0.1672, 0.6673, 0.5477], ["Si", 0.3335, 0.0003, 0.548], ["Si", 0.1666, 0.1671, 0.548], ["Si", 0.3333, 0.5006, 0.5484], ["Si", 0.5, 0.8334, 0.5478], ["Si", 0.5001, 0.3336, 0.5479], ["Si", 0.6658, 0.6663, 0.5481], ["Si", 0.8329, 0.0006, 0.5483], ["Si", 0.6669, 0.1674, 0.5484], ["Si", 0.8333, 0.4999, 0.5481], ["Si", 0.9993, 0.8329, 0.5478], ["Si", 0.0008, 0.3335, 0.5483], ["C", 0.1667, 0.5, 0.5341], ["C", 0.3333, 0.8333, 0.5341], ["C", 0.1667, 1.0, 0.5341], ["C", 0.3333, 0.3333, 0.5341], ["C", 0.5, 0.6667, 0.5341], ["C", 0.5, 0.1667, 0.5341], ["C", 0.6667, 0.5, 0.5341], ["C", 0.8333, 0.8333, 0.5341], ["C", 0.6667, 1.0, 0.5341], ["C", 0.8333, 0.3333, 0.5341], ["C", 0.0, 0.6667, 0.5341], ["C", 0.0, 0.1667, 0.5341], ["Si", 0.1667, 0.5, 0.4925], ["Si", 0.3333, 0.8333, 0.4925], ["Si", 0.1667, 1.0, 0.4925], ["Si", 0.3333, 0.3333, 0.4925], ["Si", 0.5, 0.6667, 0.4925], ["Si", 0.5, 0.1667, 0.4925], ["Si", 0.6667, 0.5, 0.4925], ["Si", 0.8333, 0.8333, 0.4925], ["Si", 0.6667, 1.0, 0.4925], ["Si", 0.8333, 0.3333, 0.4925], ["Si", 0.0, 0.6667, 0.4925], ["Si", 0.0, 0.1667, 0.4925], ["C", 0.1667, 0.6667, 0.4786], ["C", 0.3333, 0.0, 0.4786], ["C", 0.1667, 0.1667, 0.4786], ["C", 0.3333, 0.5, 0.4786], ["C", 0.5, 0.8333, 0.4786], ["C", 0.5, 0.3333, 0.4786], ["C", 0.6667, 0.6667, 0.4786], ["C", 0.8333, 0.0, 0.4786], ["C", 0.6667, 0.1667, 0.4786], ["C", 0.8333, 0.5, 0.4786], ["C", 0.0, 0.8333, 0.4786], ["C", 0.0, 0.3333, 0.4786], ["Si", 0.1667, 0.6667, 0.437], ["Si", 0.3333, 0.0, 0.437], ["Si", 0.1667, 0.1667, 0.437], ["Si", 0.3333, 0.5, 0.437], ["Si", 0.5, 0.8333, 0.437], ["Si", 0.5, 0.3333, 0.437], ["Si", 0.6667, 0.6667, 0.437], ["Si", 0.8333, 0.0, 0.437], ["Si", 0.6667, 0.1667, 0.437], ["Si", 0.8333, 0.5, 0.437], ["Si", 0.0, 0.8333, 0.437], ["Si", 0.0, 0.3333, 0.437], ["C", 1.0, 0.5, 0.4233], ["C", 0.1667, 0.8333, 0.4233], ["C", 0.0, 0.0, 0.4233], ["C", 0.1667, 0.3333, 0.4233], ["C", 0.3333, 0.6667, 0.4233], ["C", 0.3333, 0.1667, 0.4233], ["C", 0.5, 0.5, 0.4233], ["C", 0.6667, 0.8333, 0.4233], ["C", 0.5, 1.0, 0.4233], ["C", 0.6667, 0.3333, 0.4233], ["C", 0.8333, 0.6667, 0.4233], ["C", 0.8333, 0.1667, 0.4233], ["Si", 1.0, 0.5, 0.3816], ["Si", 0.1667, 0.8333, 0.3816], ["Si", 0.0, 0.0, 0.3816], ["Si", 0.1667, 0.3333, 0.3816], ["Si", 0.3333, 0.6667, 0.3816], ["Si", 0.3333, 0.1667, 0.3816], ["Si", 0.5, 0.5, 0.3816], ["Si", 0.6667, 0.8333, 0.3816], ["Si", 0.5, 1.0, 0.3816], ["Si", 0.6667, 0.3333, 0.3816], ["Si", 0.8333, 0.6667, 0.3816], ["Si", 0.8333, 0.1667, 0.3816], ["C", 0.1667, 0.6667, 0.3677], ["C", 0.3333, 0.0, 0.3677], ["C", 0.1667, 0.1667, 0.3677], ["C", 0.3333, 0.5, 0.3677], ["C", 0.5, 0.8333, 0.3677], ["C", 0.5, 0.3333, 0.3677], ["C", 0.6667, 0.6667, 0.3677], ["C", 0.8333, 0.0, 0.3677], ["C", 0.6667, 0.1667, 0.3677], ["C", 0.8333, 0.5, 0.3677], ["C", 0.0, 0.8333, 0.3677], ["C", 0.0, 0.3333, 0.3677], ["H", 0.1667, 0.6667, 0.3441], ["H", 0.3333, 0.0, 0.3441], ["H", 0.1667, 0.1667, 0.3441], ["H", 0.3333, 0.5, 0.3441], ["H", 0.5, 0.8333, 0.3441], ["H", 0.5, 0.3333, 0.3441], ["H", 0.6667, 0.6667, 0.3441], ["H", 0.8333, 0.0, 0.3441], ["H", 0.6667, 0.1667, 0.3441], ["H", 0.8333, 0.5, 0.3441], ["H", 0.0, 0.8333, 0.3441], ["H", 0.0, 0.3333, 0.3441], ["Si", 0.9973, 0.4936, 0.9987], ["Si", 0.1664, 0.8323, 0.0], ["Si", 0.9981, 0.0004, 0.0016], ["Si", 0.1648, 0.3311, 0.9986], ["Si", 0.3302, 0.6696, 0.9982], ["Si", 0.332, 0.164, 0.9997], ["Si", 0.5008, 0.4982, 0.0002], ["Si", 0.6672, 0.8293, 0.0011], ["Si", 0.5082, 0.9978, 0.9998], ["Si", 0.6625, 0.3272, 0.9994], ["Si", 0.8352, 0.6664, 0.0005], ["Si", 0.8335, 0.1643, 0.0006], ["C", 0.1628, 0.6641, 0.0131], ["C", 0.3374, 0.9984, 0.0122], ["C", 0.1677, 0.1663, 0.0136], ["C", 0.3335, 0.5011, 0.0115], ["C", 0.5, 0.8299, 0.0141], ["C", 0.4972, 0.3307, 0.0139], ["C", 0.6676, 0.6635, 0.0139], ["C", 0.8312, 0.9981, 0.0148], ["C", 0.6679, 0.1653, 0.014], ["C", 0.8313, 0.4975, 0.0124], ["C", 0.0002, 0.8321, 0.0144], ["C", 0.9997, 0.3303, 0.0142], ["Si", 0.1656, 0.6658, 0.0549], ["Si", 0.3344, 0.9997, 0.0549], ["Si", 0.1671, 0.1671, 0.0552], ["Si", 0.333, 0.5003, 0.0545], ["Si", 0.4997, 0.8325, 0.0554], ["Si", 0.4991, 0.3327, 0.0553], ["Si", 0.6667, 0.6659, 0.0556], ["Si", 0.8327, 0.9999, 0.0558], ["Si", 0.6668, 0.1663, 0.0554], ["Si", 0.833, 0.4995, 0.0548], ["Si", 0.9999, 0.8325, 0.0557], ["Si", 0.9999, 0.3326, 0.0553], ["C", 0.1667, 0.5, 0.0692], ["C", 0.3333, 0.8333, 0.0692], ["C", 0.1667, 1.0, 0.0692], ["C", 0.3333, 0.3333, 0.0692], ["C", 0.5, 0.6667, 0.0692], ["C", 0.5, 0.1667, 0.0692], ["C", 0.6667, 0.5, 0.0692], ["C", 0.8333, 0.8333, 0.0692], ["C", 0.6667, 1.0, 0.0692], ["C", 0.8333, 0.3333, 0.0692], ["C", 0.0, 0.6667, 0.0692], ["C", 0.0, 0.1667, 0.0692], ["Si", 0.1667, 0.5, 0.1109], ["Si", 0.3333, 0.8333, 0.1109], ["Si", 0.1667, 1.0, 0.1109], ["Si", 0.3333, 0.3333, 0.1109], ["Si", 0.5, 0.6667, 0.1109], ["Si", 0.5, 0.1667, 0.1109], ["Si", 0.6667, 0.5, 0.1109], ["Si", 0.8333, 0.8333, 0.1109], ["Si", 0.6667, 1.0, 0.1109], ["Si", 0.8333, 0.3333, 0.1109], ["Si", 0.0, 0.6667, 0.1109], ["Si", 0.0, 0.1667, 0.1109], ["C", 0.1667, 0.6667, 0.1247], ["C", 0.3333, 0.0, 0.1247], ["C", 0.1667, 0.1667, 0.1247], ["C", 0.3333, 0.5, 0.1247], ["C", 0.5, 0.8333, 0.1247], ["C", 0.5, 0.3333, 0.1247], ["C", 0.6667, 0.6667, 0.1247], ["C", 0.8333, 0.0, 0.1247], ["C", 0.6667, 0.1667, 0.1247], ["C", 0.8333, 0.5, 0.1247], ["C", 0.0, 0.8333, 0.1247], ["C", 0.0, 0.3333, 0.1247], ["Si", 0.1667, 0.6667, 0.1663], ["Si", 0.3333, 0.0, 0.1663], ["Si", 0.1667, 0.1667, 0.1663], ["Si", 0.3333, 0.5, 0.1663], ["Si", 0.5, 0.8333, 0.1663], ["Si", 0.5, 0.3333, 0.1663], ["Si", 0.6667, 0.6667, 0.1663], ["Si", 0.8333, 0.0, 0.1663], ["Si", 0.6667, 0.1667, 0.1663], ["Si", 0.8333, 0.5, 0.1663], ["Si", 0.0, 0.8333, 0.1663], ["Si", 0.0, 0.3333, 0.1663], ["C", 1.0, 0.5, 0.18], ["C", 0.1667, 0.8333, 0.18], ["C", 0.0, 0.0, 0.18], ["C", 0.1667, 0.3333, 0.18], ["C", 0.3333, 0.6667, 0.18], ["C", 0.3333, 0.1667, 0.18], ["C", 0.5, 0.5, 0.18], ["C", 0.6667, 0.8333, 0.18], ["C", 0.5, 1.0, 0.18], ["C", 0.6667, 0.3333, 0.18], ["C", 0.8333, 0.6667, 0.18], ["C", 0.8333, 0.1667, 0.18], ["Si", 1.0, 0.5, 0.2217], ["Si", 0.1667, 0.8333, 0.2217], ["Si", 0.0, 0.0, 0.2217], ["Si", 0.1667, 0.3333, 0.2217], ["Si", 0.3333, 0.6667, 0.2217], ["Si", 0.3333, 0.1667, 0.2217], ["Si", 0.5, 0.5, 0.2217], ["Si", 0.6667, 0.8333, 0.2217], ["Si", 0.5, 1.0, 0.2217], ["Si", 0.6667, 0.3333, 0.2217], ["Si", 0.8333, 0.6667, 0.2217], ["Si", 0.8333, 0.1667, 0.2217], ["C", 0.1667, 0.6667, 0.2356], ["C", 0.3333, 0.0, 0.2356], ["C", 0.1667, 0.1667, 0.2356], ["C", 0.3333, 0.5, 0.2356], ["C", 0.5, 0.8333, 0.2356], ["C", 0.5, 0.3333, 0.2356], ["C", 0.6667, 0.6667, 0.2356], ["C", 0.8333, 0.0, 0.2356], ["C", 0.6667, 0.1667, 0.2356], ["C", 0.8333, 0.5, 0.2356], ["C", 0.0, 0.8333, 0.2356], ["C", 0.0, 0.3333, 0.2356], ["H", 0.1667, 0.6667, 0.2592], ["H", 0.3333, 0.0, 0.2592], ["H", 0.1667, 0.1667, 0.2592], ["H", 0.3333, 0.5, 0.2592], ["H", 0.5, 0.8333, 0.2592], ["H", 0.5, 0.3333, 0.2592], ["H", 0.6667, 0.6667, 0.2592], ["H", 0.8333, 0.0, 0.2592], ["H", 0.6667, 0.1667, 0.2592], ["H", 0.8333, 0.5, 0.2592], ["H", 0.0, 0.8333, 0.2592], ["H", 0.0, 0.3333, 0.2592], ["N", 0.1618, 0.8373, 0.6417], ["Al", 0.6572, 0.5072, 0.661], ["O", 0.3392, 0.1711, 0.9625], ["O", 0.4363, 0.5223, 0.8916], ["O", 0.1407, 0.8162, 0.8359], ["O", 0.17, 0.0709, 0.7607], ["O", 0.0796, 0.9475, 0.9163], ["O", 0.4643, 0.6163, 0.8066], ["O", 0.7928, 0.5244, 0.6906], ["O", 0.377, 0.1342, 0.8074], ["O", 0.6998, 0.2517, 0.7134], ["O", 0.7979, 0.0236, 0.9132], ["O", 0.9543, 0.0559, 0.7978], ["Al", 0.4827, 0.1146, 0.8937], ["Y", 0.2096, 0.3341, 0.8915], ["Al", 0.534, 0.238, 0.8314], ["O", 0.4844, 0.6166, 0.7469], ["O", 0.652, 0.8331, 0.6391], ["Al", 0.3472, 0.1927, 0.7729], ["O", 0.622, 0.9378, 0.7501], ["O", 0.1487, 0.3257, 0.963], ["Al", 0.2653, 0.0609, 0.9285], ["O", 0.5909, 0.7887, 0.8584], ["O", 0.6693, 0.358, 0.64], ["Al", 0.9915, 0.8553, 0.8301], ["Al", 0.5273, 0.4159, 0.8877], ["Al", 0.3422, 0.0117, 0.6526], ["Y", 0.4919, 0.0076, 0.722], ["Y", 0.6193, 0.0007, 0.8425], ["O", 0.7104, 0.7372, 0.9102], ["O", 0.5597, 0.3807, 0.8526], ["Al", 0.6789, 0.6264, 0.9407], ["Al", 0.0074, 0.1578, 0.8326], ["O", 0.3593, 0.9673, 0.9178], ["Al", 0.785, 0.0084, 0.7755], ["O", 0.4465, 0.1918, 0.741], ["O", 0.2904, 0.8456, 0.7442], ["Al", 0.7034, 0.884, 0.7201], ["O", 0.9938, 0.3375, 0.7009], ["Al", 0.5175, 0.8486, 0.6573], ["N", 0.8195, 0.6664, 0.6413], ["Al", 0.6533, 0.7323, 0.8239], ["O", 0.8319, 0.1567, 0.9638], ["Al", 0.9957, 0.3244, 0.9466], ["O", 0.9935, 0.9916, 0.9663], ["O", 0.6827, 0.2264, 0.8172], ["Y", 0.4239, 0.7685, 0.7785], ["Al", 0.852, 0.6896, 0.7095], ["O", 0.1593, 0.8471, 0.9635], ["Al", 0.3156, 0.9636, 0.8275], ["O", 0.6979, 0.7189, 0.7074], ["Al", 0.531, 0.5356, 0.7759], ["Y", 0.8359, 0.365, 0.6693], ["O", 0.817, 0.7696, 0.8454], ["Al", 0.0709, 0.6783, 0.8052], ["O", 0.5133, 0.8277, 0.9173], ["O", 0.3358, 0.6909, 0.6408], ["O", 0.2032, 0.6321, 0.801], ["O", 0.3427, 0.0068, 0.6903], ["Al", 0.9831, 0.8252, 0.6536], ["O", 0.6382, 0.3078, 0.9644], ["O", 0.902, 0.509, 0.7937], ["O", 0.3717, 0.3632, 0.7803], ["Al", 0.844, 0.2199, 0.7258], ["Al", 0.548, 0.716, 0.8939], ["O", 0.0559, 0.0228, 0.8485], ["Al", 0.3391, 0.36, 0.6694], ["O", 0.1483, 0.6413, 0.6935], ["O", 0.524, 0.4968, 0.9634], ["O", 0.6746, 0.8972, 0.805], ["N", 0.4941, 0.9928, 0.6413], ["O", 0.1597, 0.541, 0.7439], ["Al", 0.9968, 0.9496, 0.774], ["O", 0.8495, 0.1939, 0.6405], ["O", 0.8586, 0.102, 0.8585], ["Al", 0.1701, 0.6764, 0.6555], ["O", 0.4384, 0.072, 0.8561], ["Al", 0.6862, 0.9706, 0.9437], ["O", 0.6958, 0.6325, 0.7955], ["N", 0.4028, 0.2313, 0.9077], ["O", 0.6739, 0.8237, 0.965], ["O", 0.661, 0.1545, 0.889], ["Al", 0.5123, 0.3291, 0.9438], ["Al", 0.0066, 0.8537, 0.9499], ["Y", 0.8858, 0.9203, 0.8846], ["O", 0.8515, 0.9187, 0.75], ["O", 0.3271, 0.504, 0.6926], ["O", 0.9898, 0.3068, 0.8141], ["Al", 0.8295, 0.6123, 0.7747], ["O", 0.997, 0.9887, 0.6387], ["Al", 0.8387, 0.1812, 0.8926], ["O", 0.8224, 0.0653, 0.7061], ["Y", 0.228, 0.4406, 0.8058], ["O", 0.5326, 0.9858, 0.9631], ["O", 0.8328, 0.2033, 0.7648], ["Y", 0.1928, 0.036, 0.7146], ["Al", 0.3906, 0.8455, 0.9399], ["O", 0.1831, 0.3291, 0.6415], ["O", 0.6679, 0.4861, 0.7514], ["O", 0.3243, 0.6954, 0.9631], ["Al", 0.5981, 0.3535, 0.7223], ["O", 0.844, 0.6879, 0.9623], ["N", 0.0109, 0.3177, 0.907], ["Al", 0.1707, 0.4914, 0.7082], ["O", 0.9575, 0.6733, 0.7385], ["O", 0.9882, 0.4695, 0.9636], ["Al", 0.5044, 0.5699, 0.7107], ["O", 0.4932, 0.4859, 0.6401], ["Y", 0.9893, 0.1455, 0.67], ["Al", 0.8506, 0.3197, 0.7976], ["O", 0.6414, 0.4705, 0.9189], ["O", 0.1959, 0.2043, 0.6899], ["O", 0.5413, 0.8519, 0.6955], ["N", 0.5147, 0.415, 0.6928], ["O", 0.183, 0.3084, 0.8457], ["O", 0.337, 0.165, 0.6392], ["N", 0.9885, 0.7908, 0.7915], ["Al", 0.1331, 0.6858, 0.7333], ["O", 0.4287, 0.9085, 0.8129], ["O", 0.0217, 0.5179, 0.6395], ["O", 0.9913, 0.8537, 0.6922]]}, "definitions": "The barrier for holes is the channel's valence edge less the insulator's, and that for electrons is the insulator's conduction edge less the channel's. By our own rule, the glass's valence edge passes over one filled level for every 20 anions, which in oxides usually puts it 0.2 to 0.7 eV under the highest, and with nitrogen can put it further. Its conduction edge passes over up to as many empty levels that are spread over fewer than ten atoms.", "run_times": ["r²SCAN and HSE06 on the channel's crystal (8 atoms): 8 s on 16 vCPUs (Intel Xeon).", "melt, quench and vibrations of the glass with PET-MAD, 6 runs (119 atoms): 2,649 to 3,465 s each on 4 vCPUs (AMD EPYC).", "r²SCAN relaxation of the glass in the DFT code, 6 runs (119 atoms): 105 to 296 s each on 16 vCPUs (AMD EPYC, Intel Xeon).", "levels of the glass in the DFT code, once with HSE06 and twice with dielectric-dependent PBE0, 6 runs (119 atoms): 175 to 276 s each on 16 vCPUs (AMD EPYC, Intel Xeon).", "melt and quench of the insulator on the channel with PET-MAD, 10 runs (289 atoms): 666 to 1,833 s each on 16 vCPUs (AMD EPYC, Intel Xeon).", "r²SCAN relaxation of the stack in the DFT code, 10 runs (385 atoms): 175 to 347 s each on 16 vCPUs (Intel Xeon)."]}